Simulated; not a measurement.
{"material": "amorphous Hf₆₁Zr₃₉ oxide", "family": "amorphous high-κ oxides", "design": {"base": "Zr", "second": "Hf", "second_percent": 61, "third": null, "third_percent": 0, "fourth": null, "fourth_percent": 0, "nitrogen": 0}, "nominal_atomic_percent": {"Hf": 20.33, "O": 66.67, "Zr": 13.0}, "method": "The learned potential PET-MAD-S 1.6 cooled 6 melts of about 100 atoms (starting temperature 4200 to 4500 K) at 97 to 300 K/ps, with its pressure corrected to DFT's, to 45% of their starting temperature, and then to 300 K in a few ps. r²SCAN+rVV10 then relaxed each glass's atoms and volume at 0 K. Springs kept the hot anions from pairing. So fast a quench leaves more disorder than a real glass has, and the composition may really crystallise or unmix. VASP then calculated the cells in r²SCAN+rVV10 at one k-point, without spin. A cell counts as relaxed if no force is over 0.15 eV/Å. A learned potential proposes how the ions follow a strain or a field, and directions in which it slides are pinned. That can leave one cell's modulus a fifth too high. The moduli are Voigt's averages, an upper bound. Neighbours are counted within 1.32 times the cation's usual distance to its three nearest anions, and their means are over the cations. The mean bond length averages each kind of bond's median. The formation energy is from the elements' crystals and molecules, whose runs had their own cutoff and k-meshes, with no correction. The electrons' responses are plain r²SCAN's. The spectrum is of independent electrons on a finer mesh, with the empty bands raised by HSE06's shift. Tauc's line is fitted where α is 30,000 to 200,000 per cm, and no gap is given where it ends well below the cells' lowest transitions. The index is at 633 nm, from ε∞ in a finite field, with that spectrum's dispersion.", "check_against_measurements": {"summary": "Against measurements on dense films and bulk glasses of oxides and oxynitrides, this method's mean error, and its root-mean-square error in a change, were: density 1% low and 5% (45 cases); Young's modulus 18% low and 21% (29 cases); index 1% high and 3% (34 cases); dielectric constant κ 3% low and 37% (76 cases); Tauc gap 13% low and 23% (31 cases, and 1 with no value). Over amorphous materials of all sorts, they were 1% high and 2% for 50 bond lengths, and 1% high and 13% for 53 coordination numbers. No formation energy or thermal conductivity was compared.", "properties": {"density": {"bar": "met", "least_change_taken_as_resolved": "12%"}, "Young's modulus": {"bar": "missed, with an error in a change of 21% (23% among films), against a bar of 11% and 64% for predicting no change", "least_change_taken_as_resolved": "26%"}, "refractive index": {"bar": "missed, with an error in a change of 4.1% among films, against a bar of 3.5% and 19% for predicting no change", "least_change_taken_as_resolved": "7%"}, "dielectric constant κ": {"bar": "missed, with an error in a change of 37% (45% among films), against a bar of 15% and 90% for predicting no change", "least_change_taken_as_resolved": "57%"}, "Tauc gap": {"bar": "missed, with an error in a change of 23%, against a bar of 9% and 39% for predicting no change", "least_change_taken_as_resolved": "26%"}, "mean bond length": {"bar": "missed, with an error in a change of 2.7% among films, against a bar of 2% and 22% for predicting no change", "least_change_taken_as_resolved": "4%"}, "mean coordination number": {"bar": "missed, with an error in a change of 13% (15% among films), against a bar of 10% and 69% for predicting no change", "least_change_taken_as_resolved": "17%"}}}, "known_limit": "In the comparison with measurements, five of nine films with much La or Zr had a calculated κ of 1.6 to 1.8 times the measured one, though two of LaLuO₃ had a third too little. So a rise in κ that comes from adding either may not be real.", "density_g_per_cm3": {"mean": 7.89, "standard_error": 0.07, "cells": 6}, "youngs_modulus_gpa": {"mean": 145.184, "standard_error": 4.438, "cells": 6}, "refractive_index": {"mean": 2.14, "standard_error": 0.012, "cells": 4}, "static_dielectric_constant": {"mean": 20.588, "standard_error": 0.665, "cells": 4}, "tauc_gap_ev": {"mean": 5.187, "standard_error": 0.049, "cells": 4}, "mean_coordination": {"mean": 6.415, "standard_error": 0.03, "cells": 6}, "mean_bond_length_angstrom": {"mean": 2.113, "standard_error": 0.003, "cells": 6}, "formation_energy_ev_per_atom": {"mean": -3.696, "standard_error": 0.005, "cells": 6}, "reuss_lower_bound_on_youngs_modulus_gpa": 126.128, "neighbours": {"Hf": {"O": {"number": 6.369, "median_distance_angstrom": 2.103}}, "O": {"Hf": {"number": 1.942, "median_distance_angstrom": 2.103}, "Zr": {"number": 1.265, "median_distance_angstrom": 2.13}}, "Zr": {"O": {"number": 6.487, "median_distance_angstrom": 2.13}}}, "spectrum": {"note": "Near and below the gap it includes the defect states that so fast a quench leaves.", "photon_energy_ev": [4.2, 4.7, 5.2, 5.7, 6.2, 6.7, 7.2, 7.7, 8.2], "epsilon_2": [0.0, 0.001, 0.041, 0.387, 1.356, 2.845, 4.266, 5.259, 5.737]}, "notes_on_the_results": {"remarks": ["2 of the 6 melts showed Bragg peaks at first, and ended amorphous only when cooled again, faster.", "HSE06's highest filled and lowest empty levels at Γ, which may be a defect's, lie 5.10, 4.81, 5.01, 5.15 eV apart in the cells. It puts the six levels on each side of the gap 1.13 eV further apart, on average, than r²SCAN does.", "Tauc's line is fitted to the cells' mean r²SCAN spectrum of independent electrons, raised by that much, where α is 30,000 to 200,000 cm⁻¹. α first reaches 10,000 cm⁻¹ at 5.40 eV and 100,000 cm⁻¹ at 6.00 eV.", "The cells' own indices are 2.133, 2.159, 2.107, 2.159, and those cells' mean density is 7.941 g/cm³."]}, "run_times": ["melt and quench on the learned potential PET-MAD-S 1.6 (with VASP's single points, to correct its pressure), 6 runs (99 to 102 atoms): 3,705 to 11,512 s each on 4 vCPUs (AMD EPYC, Intel Xeon).", "r²SCAN+rVV10 relaxation in VASP, 6 runs (99 to 102 atoms): 249 to 1,099 s each on 16 vCPUs (AMD EPYC, Intel Xeon).", "r²SCAN response to a field in VASP, 4 runs (99 to 102 atoms): 1,179 to 2,347 s each on 16 vCPUs (AMD EPYC, Intel Xeon).", "r²SCAN+rVV10 force constants in VASP, 4 runs (99 to 102 atoms): 622 to 971 s each on 16 vCPUs (AMD EPYC, Intel Xeon).", "r²SCAN+rVV10 elastic constants in VASP, 6 runs (99 to 102 atoms): 743 to 1,573 s each on 16 vCPUs (AMD EPYC, Intel Xeon).", "HSE06 levels in VASP, 4 runs (99 to 102 atoms): 200 to 284 s each on 16 vCPUs (AMD EPYC).", "r²SCAN optical spectrum in VASP, 4 runs (99 to 102 atoms): 529 to 824 s each on 16 vCPUs (AMD EPYC, Intel Xeon)."]}